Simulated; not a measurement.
{"material": "amorphous Al₆₇Li₂₀Ti₁₃ oxide", "nominal_atomic_percent": {"Al": 28.33, "Li": 8.46, "O": 57.72, "Ti": 5.5}, "how_its_cells_were_made": "The learned potential PET-MAD-S 1.6 cooled 6 melts of about 100 atoms (starting temperature 3300 to 3700 K) at 91 to 100 K/ps, with its pressure corrected to DFT's, to 45% of their starting temperature, and then to 300 K in a few ps. VASP, in r²SCAN+rVV10 without spin, then relaxed each glass's atoms and volume at 0 K. Springs kept the hot anions from pairing. So fast a quench leaves more disorder than a real glass has, and the composition may really crystallise or unmix.", "cell": "Number 3 of 6. One cell's values scatter about the glass's.", "atoms_in_the_cell": {"Al": 28, "Li": 8, "O": 58, "Ti": 6}, "structure": {"method": "A learned potential's quench, last relaxed in r²SCAN+rVV10 by our DFT code.", "cubic_cell_side_angstrom": 10.273, "positions_angstrom": {"Al": [[3.75, 0.57, 6.96], [5.37, 8.4, 8.0], [9.55, 8.18, 5.34], [4.0, 5.32, 8.24], [4.7, 7.81, 4.98], [8.23, 7.56, 2.48], [5.25, 8.43, 2.02], [10.26, 7.84, 0.01], [1.22, 5.14, 9.36], [0.18, 0.54, 10.05], [7.63, 10.1, 3.89], [7.66, 3.08, 7.53], [0.91, 6.58, 2.21], [9.01, 4.71, 2.87], [9.57, 2.25, 4.97], [7.52, 9.33, 0.06], [6.61, 3.22, 4.38], [8.68, 2.99, 0.43], [0.68, 10.09, 6.63], [2.35, 10.13, 8.9], [2.27, 8.21, 4.31], [4.54, 0.59, 4.05], [6.12, 1.27, 1.65], [3.99, 3.18, 2.48], [5.95, 5.65, 3.06], [6.2, 1.11, 8.72], [6.98, 0.78, 6.21], [3.07, 5.04, 5.35]], "Li": [[8.51, 8.33, 8.08], [6.17, 5.72, 6.26], [4.86, 3.01, 6.77], [0.72, 3.21, 1.8], [6.08, 6.99, 10.1], [0.57, 2.44, 7.75], [3.02, 0.19, 1.72], [9.36, 1.3, 2.48]], "O": [[7.05, 2.77, 1.04], [1.52, 8.59, 9.66], [4.05, 4.14, 9.55], [0.63, 0.6, 8.36], [6.84, 8.52, 8.93], [2.47, 6.09, 8.56], [7.52, 5.01, 7.41], [2.41, 9.73, 7.07], [1.48, 4.47, 5.91], [9.42, 6.49, 5.68], [8.47, 0.86, 5.04], [6.06, 2.87, 8.65], [3.45, 1.4, 8.5], [7.65, 0.5, 2.34], [4.26, 7.54, 0.91], [0.86, 8.9, 5.03], [4.21, 4.72, 6.65], [7.73, 1.19, 7.77], [2.5, 3.36, 1.45], [0.85, 1.46, 5.82], [5.07, 4.6, 1.94], [9.41, 4.33, 1.21], [5.44, 7.34, 3.42], [4.81, 6.79, 8.73], [6.43, 0.43, 0.02], [1.2, 6.28, 0.45], [5.63, 7.71, 6.4], [4.62, 2.21, 0.94], [5.48, 0.1, 7.36], [9.29, 9.46, 10.19], [10.21, 5.26, 8.15], [0.45, 2.39, 3.58], [9.24, 3.28, 6.41], [9.41, 9.16, 6.77], [8.33, 3.37, 3.87], [5.5, 2.2, 3.35], [3.73, 9.24, 4.54], [6.14, 10.24, 4.81], [1.47, 3.41, 9.27], [3.9, 9.05, 8.99], [8.99, 7.0, 9.39], [1.98, 0.74, 0.23], [6.96, 8.24, 1.39], [7.68, 5.92, 2.74], [3.18, 3.81, 4.05], [8.37, 8.5, 3.98], [3.81, 1.55, 5.55], [6.8, 5.26, 10.11], [8.65, 3.43, 9.04], [3.0, 1.33, 3.22], [3.19, 6.79, 5.04], [0.25, 5.44, 3.33], [2.06, 7.76, 2.69], [4.97, 10.12, 2.32], [9.78, 7.62, 1.73], [6.58, 2.56, 6.02], [5.96, 4.82, 4.56], [9.79, 1.74, 0.79]], "Ti": [[3.16, 7.51, 9.75], [5.71, 3.83, 0.17], [10.09, 4.99, 6.37], [8.32, 5.34, 8.98], [2.1, 2.25, 4.48], [2.87, 2.58, 10.11]]}}, "density": {"method": "The volume that VASP's r²SCAN+rVV10 gave after the learned potential's quench.", "known_error": "It was 4% from the measured density (root mean square) in 45 oxide glasses and dense films.", "g_per_cm3": 3.1}, "thermal_conductivity": {"method": "Calculated by the harmonic theory of Allen and Feldman, in r²SCAN+rVV10 without spin, by our plane-wave PAW DFT code. That relaxed the cell's atoms again at its volume, to 0.003 eV/Å, and found its force constants by perturbation theory, at 500 eV and Γ. They were interpolated to 4×4×4 wavevectors, with the long-ranged forces of the Born charges. A mode's diffusivity sums its couplings to the others by the heat flux, and we gave that sum's delta function a Gaussian's standard deviation of 1.4 meV, which is four spacings of the lower half of the modes. The modes have Bose–Einstein statistics, and the structure is frozen at every temperature. Anharmonicity, the long free paths of sound waves, any electrons' heat and a film's interfaces are left out.", "known_error": "It usually reads low, and it failed its check on films. For about 55 bulk oxide glasses at room temperature, it gave a median 0.8 of the measured value, and 0.65 to 1.1 for eight in ten. About a quarter of those were measured as diffusivities, which we multiplied by our own heat capacities. For 19 oxide and nitride films the median was 0.8 too, but that range was 0.5 to 1.6, and it predicted the changes between one laboratory's films no better than assuming none. In–Zn and In–Ga–Zn oxides read 0.45 to 0.75, and no oxide of Hf or Zr could be checked. Other temperatures are nearly unchecked, and the cold values can be much lower still, as Si₃N₄'s was at 100 K.", "at_300_k_w_per_m_k": 1.36, "along_x_y_and_z_at_300_k_w_per_m_k": [1.34, 1.35, 1.38], "by_temperature_w_per_m_k": {"100 K": 0.544, "150 K": 0.842, "200 K": 1.07, "250 K": 1.24, "300 K": 1.36, "400 K": 1.52, "500 K": 1.61, "600 K": 1.67}}, "dielectric_response": {"method": "Perturbation theory in r²SCAN+rVV10 by our DFT code, on a shifted 2×2×2 mesh, with the ions' part from the harmonic modes at Γ. One soft mode can dominate that part in a cell.", "known_error": "These weren't themselves checked against measurements. In 356 oxide cells both constants were a median 2% above those of a method in VASP, whose static constant erred by about 25% against measured oxides. That one was 1.6 to 1.8 times too high for five of nine films with much La or Zr, and only 0.4 to 0.6 of the four highest measured constants, those of Nb₂O₅, SrTa₂O₆, LaLuO₃ and a bismuth borate.", "electronic_dielectric_constant": 3.12, "static_dielectric_constant": 12.3, "mean_born_charges_e": {"Al": 2.8, "Li": 1.09, "O": -1.93, "Ti": 4.12}}, "run_times": ["r²SCAN+rVV10 relaxation, perturbation theory with a field and Allen–Feldman sums in our DFT code (100 atoms): 366 s on 16 vCPUs (AMD EPYC)."]}